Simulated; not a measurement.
{"formula": "Ca2MnTcN4", "space_group": "Pmmn", "property": "electric field gradients and quadrupole couplings", "method": {"name": "r²SCAN", "program": "dft", "known_error": "In our tests on 74 crystals, none a known magnet or with a U, 83 quadrupole couplings lay typically 10% from the measured ones, but small ones can be far off, and in four salts with nearly degenerate d orbitals Fe's Mössbauer splittings were mostly 1.6 to 3 times too large."}, "notes": ["The gradients are for atoms at rest. Vzz is the tensor's principal value of largest size. A coupling is the size of eQVzz/h, for the isotope's tabulated quadrupole moment Q (Stone, IAEA, INDC(NDS)-0833, 2021). A site's number counts its element's sites in the structure's order.", "The gradients are those of the magnetic state, whose order, uneven filling of the orbitals or slight distortion can give a site a gradient or an asymmetry that the structure's symmetry forbids. Where it makes a site's atoms differ, the largest is given. An NQR line leaves out the hyperfine field of that order, which would split it.", "The remaining notes are on the crystal's structure and ground state.", "r²SCAN can choose the wrong magnetic order, or give one to a crystal that really has none."], "caution": "Some of these results are doubtful; see the notes after them.", "values": {"sites": {"Ca": {"Vzz_1e21_V_per_m2": -2.62, "asymmetry": 0.25, "isotope": "43Ca", "quadrupole_coupling_size_MHz": 2.58, "highest_NQR_line_MHz": 0.549}, "Mn": {"Vzz_1e21_V_per_m2": -1.92, "asymmetry": 0.2, "Vzz_axis": "along b", "isotope": "55Mn", "quadrupole_coupling_size_MHz": 15.4, "highest_NQR_line_MHz": 4.57}, "Tc": {"Vzz_1e21_V_per_m2": 3.66, "asymmetry": 0.02, "isotope": "99Tc", "quadrupole_coupling_size_MHz": 11.4, "highest_NQR_line_MHz": 1.9}, "N1": {"Vzz_1e21_V_per_m2": 2.76, "asymmetry": 0.99, "isotope": "14N", "quadrupole_coupling_size_MHz": 1.36, "highest_NQR_line_MHz": 1.36}, "N2": {"Vzz_1e21_V_per_m2": 1.66, "asymmetry": 0.11, "isotope": "14N", "quadrupole_coupling_size_MHz": 0.82, "highest_NQR_line_MHz": 0.637}}}, "structure": {"origin_choice": 2, "cell": {"a": 5.629, "b": 6.861, "c": 5.809}, "sites": [["Ca", "4e", 0.25, 0.4977, 0.2195], ["Mn", "2a", 0.25, 0.25, 0.7709], ["Tc", "2b", 0.25, 0.75, 0.7764], ["N", "4e", 0.25, -0.0175, 0.6274], ["N", "4f", -0.0047, 0.25, 1.0022]], "relaxed_in": "r²SCAN", "starting_structure": "a calculated one from the Alexandria database"}, "ground_state": {"method": "r²SCAN", "program": "dft", "energy_above_hull_meV_per_atom": 29, "magnetic_order": "antiferromagnetic"}, "notes_on_the_results": {"notes": ["By Löwdin's projections, Mn's d orbitals hold 5.38 electrons, and dxy + dx²−y² − (dxz + dyz)/2 − dz² is +0.04, with z along the axis of Vzz. These counts move charge from anions to cations, so they compare only between sites with like neighbours, and to about 0.03 electron. A positive imbalance makes Vzz more positive, but uneven p orbitals, which aren't counted, often outweigh it.", "Where the asymmetry is near 1, Vzz's sign and axis say little.", "The remaining notes are on the crystal's structure and ground state.", "Calculated moments can open a gap as narrow as this crystal's in one that is really a metal, as r²SCAN's do in TaSe₂, though a real gap may also be wider."]}, "run_times": {"this_property": ["r²SCAN single point with electric field gradients (16 atoms, 200 k-points, spin-polarised): 31 s on 16 vCPUs (Intel Xeon).", "r²SCAN single point (16 atoms, 200 k-points, spin-polarised): 53 s on 16 vCPUs (Intel Xeon).", "Together these used 22 vCPU-minutes."]}}